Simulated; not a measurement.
{"property": "capture of carriers at a defect's level", "host": "monoclinic HfO₂", "formula": "HfO2", "space_group": "P2_1/c", "defect": "F on a site of O next to a vacancy of O", "symbol": "F_O–v_O", "level": "(+2/+1)", "lies_on": "site 1 of O's 2 kinds (4 Hf at a mean 2.20 Å in the crystal) and site 2 of O's 2 kinds (3 Hf at a mean 2.08 Å in the crystal)", "method": "Every value is calculated by DFT, and not measured, in our plane-wave PAW DFT code. Each is under its method's name: the screened hybrid HSE06; DD-r²SCAN, which is r²SCAN with a share of 1/ε∞ = 0.22 of unscreened exact exchange; the middle-range hybrid HISS; or plain r²SCAN, whose gap is too narrow. The cell has 144 sites, on r²SCAN's lattice, with one mean-value k-point and smooth cutoffs centred on 510 eV (HSE06 and HISS) and 570 eV (DD-r²SCAN and r²SCAN). Each charge's start came from a search of many sites, shapes and spins in r²SCAN and HSE06, on an earlier build. HSE06 relaxed those starts. To find two states that a downhill path joins, one charge's structure is then given the other charge and relaxed. Each method relaxed both states at those spins, and followed each along the line through the minima, with closed shells kept unpolarised. Lower electronic states were searched for at both minima's structures, and not at the other points. The points take a looser SCF tolerance than the default, which moved a test's energy by under 0.2 meV. Where the carrier leaves its orbital on the defect, the difference of the two curves is extended as a straight line. Levels have Kumagai and Oba's correction (Phys. Rev. B 89, 195205), and count from that method's own band edges. The ions beyond the cell are added, as a second vibration that a point charge displaces, to the relaxation energies, Huang–Rhys factors, light, barriers and cross-sections. Cross-sections follow Alkauskas, Yan and Van de Walle (Phys. Rev. B 90, 075202), on each method's anharmonic curves. All take HSE06's electron–phonon coupling with the bands within 26 meV of the edge, uncorrected for the cell's charge, and a point charge's Sommerfeld factor at HSE06's harmonic mean mass. That analysis is by our own code. There is no spin–orbit coupling, dispersion term, vibrational entropy or narrowing of the gap by vibrations.", "lab_check": {"result": "This kind missed most of the marks that were set before it was compared with measurements. Only its levels passed. The figures are HSE06's, mostly for Si, Ge and GaN, and no gate oxide or silicon nitride was checked.", "levels": "Passed in HSE06 and DD-r²SCAN, and missed in the other two. 55 of 57 were found, and missed by 0.13 eV on average (10% of the gap), and by up to 0.67. DD-r²SCAN's missed by 0.13, HISS's by 0.18 and r²SCAN's by 0.28. Differences within a host missed by 0.14 eV, which is 90% of their mean size, though those over 0.2 eV had the right sign in 93% of pairs. The only three in oxides (Ga₂O₃ and ZnO) were all about 0.4 eV too shallow (34 to 71% of their depth). HSE06's gaps of GaN and AlN are 8% too narrow, and the other hybrids' 5 to 16% too wide. Oxides' gaps may be further off.", "relaxation_energies": "Missed. 20 were too large by 0.17 eV on average (53% of the measured mean), as an offset and not a factor, and the other hybrids' were larger still. In GaN about 0.07 eV of that comes from how the measured ones are defined. Changes within a host were good to 28%, and those over 0.1 eV had the right sign in 96% of pairs. Ten phonon energies were 37% too low, largely as they leave out the ions beyond the cell.", "light": "Missed. All 16 energies were too low, by 0.45 eV on average (17%; DD-r²SCAN's missed by 12% and HISS's by 11%) and by up to 1.3 in ZnO, though changes over 0.2 eV within a host all had the right sign. Ten widths in GaN were within 11% on average, but their order was unreliable.", "cross_sections": "Missed badly. 30 of 44 got a value. The 16 that release under three times their relaxation energy were off by a median factor of 10, and by up to 10⁵. The other 14 were off by a median factor of about 6,000, and by up to 10¹⁰ or more, nearly all too low, as were all 7 at attractive centres.", "barriers": "Missed. The cross-sections' own had a value for only 11, which missed by 0.02 eV on average, or as much as their size. Of the 16 classical barriers on the curves, 8 were under 0.1 eV, and the rest were 0.12 to 2.3 eV. So a high barrier or a small cross-section here doesn't show that the real capture is slow."}, "known_error": "A random sample, of 69 levels of 25 defects, was repeated in HSE06 in a cell about twice as large, at one k-point. In gaps over 2 eV the levels moved by 0.3% of the gap on average, the relaxation energies by 1.5% of their mean and the barriers by 5% of theirs. In narrower gaps those were 1.3%, 7% and 27%, the last mostly in a few cases. Cross-sections typically moved under twofold, but at worst by over 10⁵ (in Ge). By the later, fuller set of those repeats, about one in nine distances between the minima, and one in seven Huang–Rhys factors, moved by 10% or more. Searching 26 crossings in all coordinates changed their barriers by about 20% of their mean, and lowered 5 by over 0.1 eV. In a small cell, VASP's HSE06 repeated 172 sums of the two relaxation energies to 0.3% of their mean in the wider gaps, and to 0.5% in the narrower. In one more it ended in another electronic state, and was 55% higher. A barrier that rests on an extended curve is rough. Searching 61 defects again, with three times the random moves, found a lower state at 7 of their 183 stable charges (4%).", "definitions": "Q is the mass-weighted distance along the straight line from the higher charge's minimum (x = 0) to the lower's (x = 1). A charge's relaxation energy is its energy at the other's structure above its own minimum. Its phonon energy is from the cell's curvature along Q about that minimum, and its Huang–Rhys factor counts the phonons in its relaxation. A barrier on the curves is the least classical energy at which the two states meet, with the carrier at its band's edge. Tunnelling or a crossing off the line can make a real activation energy far lower, and a repulsive centre's field adds to it. Marcus's is (released − λ)²/4λ, for the mean relaxation energy λ, where the two are within twofold. A capture is inverted if it releases more than the final charge's relaxation energy. Light's energies are vertical ones, between the level and that band's edge. They're given where they lie in the gap and both charges keep the carrier on the defect, and don't show that it glows. A width is at half height, for a Gaussian. It takes one vibration along the line for all those in the cell, and so is narrower than they would give wherever soft and stiff ones both take part. A cross-section is for direct capture by many phonons alone, into one final structure, and is the coefficient over √(3kT/m), with the density-of-states mass. It leaves out capture through excited or hydrogen-like states, other vibrations, Auger capture and light, so a real one can be far larger. The carrier is taken to be in its band, though many oxides trap holes by themselves. A host's atom between the sites, with an empty site beside it, has sometimes just swung aside by about 1 Å, with its bonds whole. A small v is a vacancy.", "notes_with_values_in_HSE06_unless_they_name_another_method": ["In this host HSE06 traps a hole with no defect, about 0.11 eV from its band's edge. So a defect binds one only by as much as its level is deeper than that.", "Some of these results are doubtful; see the notes after them."], "band_gap_eV": {"HSE06": 5.72, "DD-r²SCAN": 6.58, "HISS": 6.58, "r²SCAN": 4.59}, "level_above_valence_band_eV": {"HSE06": 3.41, "DD-r²SCAN": 3.92, "HISS": 4.04, "r²SCAN": 2.68}, "distance_between_the_minima_u½Å": {"HSE06": 2.92, "DD-r²SCAN": 2.9, "HISS": 2.92, "r²SCAN": 2.84}, "longest_move_of_an_atom_Å": {"HSE06": 0.1, "DD-r²SCAN": 0.1, "HISS": 0.1, "r²SCAN": 0.1}, "part_of_each_relaxation_energy_from_ions_beyond_the_cell_eV": 0.28, "states": [{"charge": 2, "net_spin_μB": 1, "structure_in_HSE06": "One F lies on a 3-fold site of O, with 3 Hf at 2.13 to 2.29 Å and 5 O at 2.49 to 2.75 Å. A 4-fold site of O is empty, 2.86 Å from the F.", "relaxation_energy_eV": {"HSE06": 1.0, "DD-r²SCAN": 1.02, "HISS": 1.06, "r²SCAN": 0.94}, "phonon_energy_meV": {"HSE06": 26, "DD-r²SCAN": 27, "HISS": 27, "r²SCAN": 26}, "Huang_Rhys_factor": {"HSE06": 31.0, "DD-r²SCAN": 31.0, "HISS": 32.0, "r²SCAN": 29.0}}, {"charge": 1, "net_spin_μB": 0, "structure_in_HSE06": "One F lies on a 3-fold site of O, with 3 Hf at 2.15 to 2.28 Å and 6 O at 2.48 to 2.77 Å. A 4-fold site of O is empty, 2.86 Å from the F.", "relaxation_energy_eV": {"HSE06": 1.0, "DD-r²SCAN": 1.03, "HISS": 1.06, "r²SCAN": 0.94}, "phonon_energy_meV": {"HSE06": 27, "DD-r²SCAN": 28, "HISS": 28, "r²SCAN": 27}, "Huang_Rhys_factor": {"HSE06": 30.0, "DD-r²SCAN": 30.0, "HISS": 31.0, "r²SCAN": 28.0}}], "electron_capture": {"reaction": "F_O–v_O(+2) + e⁻ → F_O–v_O(+1)", "centre": "attractive", "energy_released_eV": {"HSE06": 2.31, "DD-r²SCAN": 2.66, "HISS": 2.53, "r²SCAN": 1.9}, "barrier_rests_on_an_extended_curve_in": "r²SCAN", "Marcus's_barrier_eV": {"HSE06": 0.43, "DD-r²SCAN": 0.65, "HISS": 0.51, "r²SCAN": 0.25}, "emitted_light_eV": {"HSE06": 1.31, "DD-r²SCAN": 1.63, "HISS": 1.47, "r²SCAN": 0.97}, "its_width_at_0_K_eV": {"HSE06": 0.48, "DD-r²SCAN": 0.49, "HISS": 0.5, "r²SCAN": 0.47}, "absorbed_light_that_frees_the_carrier_eV": {"HSE06": 3.31, "DD-r²SCAN": 3.68, "HISS": 3.6, "r²SCAN": 2.84}, "doubts_on_the_cross_section": "An attractive centre often captures much faster through its hydrogen-like states.", "direct_multiphonon_cross_section_at_300_K_cm²": {"HSE06": 4.6e-18, "DD-r²SCAN": 3.3e-20, "HISS": 6.1e-19, "r²SCAN": 2.7e-16}, "its_range_among_the_hybrids_in_decades": 2.1, "in_HSE06": {"coupling_eV_per_u½Å": 0.016, "coupling_taken_at": "F_O–v_O(+1)", "Sommerfeld_factor_at_300_K": 21.0, "coefficient_at_300_K_cm³_per_s": 4.3e-11, "cross_section_cm²": {"150 K": 1.1e-18, "450 K": 2.1e-17}, "its_activation_energy_near_300_K_eV": 0.08}}, "hole_capture": {"reaction": "F_O–v_O(+1) + h⁺ → F_O–v_O(+2)", "centre": "repulsive", "energy_released_eV": {"HSE06": 3.41, "DD-r²SCAN": 3.92, "HISS": 4.04, "r²SCAN": 2.68}, "Marcus's_barrier_eV": {"HSE06": 1.45, "DD-r²SCAN": 2.05, "HISS": 2.09, "r²SCAN": 0.81}, "emitted_light_eV": {"HSE06": 2.41, "DD-r²SCAN": 2.9, "HISS": 2.98, "r²SCAN": 1.75}, "its_width_at_0_K_eV": {"HSE06": 0.49, "DD-r²SCAN": 0.49, "HISS": 0.5, "r²SCAN": 0.47}, "absorbed_light_that_frees_the_carrier_eV": {"HSE06": 4.41, "DD-r²SCAN": 4.95, "HISS": 5.1, "r²SCAN": 3.62}, "doubts_on_the_cross_section": "In HSE06 the capture releases over three times its relaxation energy, where one vibration gives far too little, and other routes usually take over.", "direct_multiphonon_cross_section_at_300_K_cm²": {"HSE06": "under 1e-24", "DD-r²SCAN": "under 1e-24", "HISS": "under 1e-24", "r²SCAN": "under 1e-24"}, "in_HSE06": {"coupling_eV_per_u½Å": 0.0046, "coupling_taken_at": "F_O–v_O(+2)", "Sommerfeld_factor_at_300_K": 0.0014}}, "agreement_between_methods": {"the_level_lies": {"in the gap's upper half": "HSE06, DD-r²SCAN, HISS and r²SCAN"}, "the_lower_barrier_on_the_curves_is": {"the electron's": "HSE06, DD-r²SCAN, HISS and r²SCAN"}, "the_electron's_capture_is": {"inverted": "HSE06, DD-r²SCAN, HISS and r²SCAN"}, "the_hole's_capture_is": {"inverted": "HSE06, DD-r²SCAN, HISS and r²SCAN"}, "range_of_λ_among_the_hybrids_as_percent_of_its_mean": 6}, "atoms_in_HSE06": {"orbital_that_takes_the_carrier": "By Löwdin's projections at x = 0.5 and one k-point, which can make like atoms differ, it has 24% on Hf1 (mostly d), 23% on Hf3 (mostly d), 17% on Hf6 (mostly d) and 13% on Hf5 (mostly d), and 3% on the half of the atoms that is furthest from the defect.", "bonds_and_near_distances_that_change_most_Å_from_+2_to_+1": ["Hf1–Hf6 3.652 → 3.475", "Hf5–Hf1 4.215 → 4.061", "Hf3–Hf6 3.547 → 3.395", "Hf1–Hf3 3.52 → 3.38", "O5–Hf1 2.076 → 2.151", "Hf8–O2 2.365 → 2.291", "O9–Hf3 1.997 → 2.070", "O1–Hf7 2.126 → 2.061", "Hf5–O10 1.979 → 2.035", "O8–Hf6 2.202 → 2.253"], "shortest_distances_between_a_vacancy's_neighbours_Å": ["Hf–Hf 3.52 → 3.38 (3.44 in the perfect crystal)", "Hf–Hf 3.55 → 3.39 (3.41 in the perfect crystal)", "Hf–Hf 3.59 → 3.45 (3.44 in the perfect crystal)", "Hf–Hf 3.59 → 3.46 (3.46 in the perfect crystal)", "Hf–Hf 3.65 → 3.48 (3.56 in the perfect crystal)", "Hf–Hf 4.21 → 4.06 (4.02 in the perfect crystal)"], "columns": "atom | place at x = 0, in Å from the defect's middle | move to x = 1, in Å | moments at x = 0 and 1, in μB | Bader charges likewise", "nearest_atoms": ["F1 | -1.15 0.18 -0.83 | -0.01 0.00 0.01 | 0.01 0.00 | -0.82 -0.82", "Hf1 | 0.60 1.39 -0.64 | 0.04 -0.05 0.08 | 0.24 0.00 | 2.54 2.44", "Hf2 | -2.47 -1.41 -0.09 | 0.01 0.00 0.00 | 0.01 0.00 | 2.79 2.79", "Hf3 | 2.78 -1.34 -0.18 | -0.06 0.05 0.04 | 0.21 0.00 | 2.50 2.15", "Hf4 | -2.00 0.90 -2.83 | 0.02 0.01 0.00 | 0.00 0.00 | 2.79 2.78", "Hf5 | 0.02 -1.79 2.06 | 0.05 0.06 -0.04 | 0.14 0.00 | 2.68 2.63", "Hf6 | 2.35 0.90 2.53 | -0.04 -0.04 -0.08 | 0.14 0.00 | 2.71 2.58", "O1 | 3.37 -0.65 1.70 | 0.07 -0.01 0.04 | 0.04 0.00 | -1.40 -1.38", "O2 | 1.63 2.21 1.03 | 0.02 0.09 0.01 | 0.03 0.00 | -1.44 -1.43", "O3 | -3.41 -0.27 -1.75 | 0.00 0.00 0.00 | 0.00 0.00 | -1.41 -1.41", "O4 | 0.75 -0.27 3.34 | -0.02 0.01 0.05 | 0.02 0.00 | -1.43 -1.43", "O5 | -0.25 1.95 -2.45 | 0.01 -0.03 0.01 | 0.01 0.00 | -1.36 -1.36", "O6 | 1.55 -0.25 -1.70 | 0.01 0.00 -0.04 | 0.03 0.00 | -1.44 -1.42", "O7 | 1.61 -2.78 1.05 | 0.01 -0.04 0.00 | 0.02 0.00 | -1.42 -1.42", "O8 | 1.21 2.41 3.66 | -0.01 0.00 0.00 | 0.00 0.00 | -1.41 -1.41", "O9 | 4.45 -2.39 0.12 | -0.01 -0.01 0.02 | 0.01 0.00 | -1.34 -1.36", "O10 | -1.13 -3.24 2.76 | 0.03 0.01 -0.02 | 0.01 0.00 | -1.34 -1.36", "Hf7 | 5.17 -1.72 2.03 | 0.00 -0.01 -0.01 | 0.01 0.00 | 2.78 2.77", "Hf8 | 2.77 3.91 -0.15 | -0.01 0.00 0.00 | 0.00 0.00 | 2.77 2.77"]}, "curves_in_HSE06": {"columns": "x | Q in u½Å | the cell's energy in eV above its own minimum, of F_O–v_O(+2) | of F_O–v_O(+1). Brackets mark a point that the curve leaves out, as one charge's electrons are changing their state there or before it, and a dash one that wasn't obtained.", "points": ["-1.96 | -5.72 | 2.579 | (4.832)", "-1.43 | -4.16 | 1.394 | (3.707)", "-0.93 | -2.70 | 0.596 | 2.516", "-0.44 | -1.29 | 0.138 | 1.463", "0.00 | 0.00 | 0.000 | 0.719", "0.25 | 0.73 | 0.044 | 0.409", "0.50 | 1.46 | 0.178 | 0.183", "0.75 | 2.19 | 0.402 | 0.046", "1.00 | 2.92 | 0.718 | 0.000", "1.43 | 4.18 | 1.484 | 0.144", "1.88 | 5.49 | 2.572 | 0.606", "2.33 | 6.81 | 3.971 | 1.406", "2.80 | 8.17 | 5.739 | 2.606"]}, "host_crystal": {"primitive_cell_Å": ["5.1136 0.0000 -0.0068", "0.0000 5.1816 0.0000", "-0.8647 0.0000 5.2237"], "supercell_matrix": [[-1, 2, -1], [1, 2, 1], [2, -1, -1]], "nearest_image_Å": 12.4, "means_over_directions_in_r²SCAN": {"optical_permittivity": 4.55, "static_permittivity": 17.6, "mean_longitudinal_optical_phonon_meV": 83}, "masses_of_one_band_and_valley_in_HSE06": {"electron": {"density_of_states": 1.6, "harmonic_mean": 1.3}, "hole": {"density_of_states": 3.1, "harmonic_mean": 2.7}}}, "notes_on_the_results": {"notes_with_values_in_HSE06_unless_they_name_another_method": ["This F_O–v_O(+2) lies 0.36 eV above the lowest that was found at that charge, which lies on site 2 of O's 2 kinds (3 Hf at a mean 2.08 Å in the crystal) and site 2 of O's 2 kinds (3 Hf at a mean 2.08 Å in the crystal). The level between the two charges' lowest states, which needs a change of site, is at 3.78 eV from the valence band's edge.", "In the search for starts this pair at +2 lay above its separated parts at every Fermi level, so there it isn't bound, and would last only while they can't move."]}, "run_times": ["HSE06 relaxation and search for lower electronic states in our DFT code, 4 runs (143 atoms): 29 to 34 s each on one H100.", "HSE06 in our DFT code: both charges' relaxations, the points of both curves, and the searches for lower electronic states (143 atoms): 226 s on one H100.", "HSE06 relaxation of the perfect supercell, and band edges in the primitive cell, in our DFT code (144 atoms): 19 s on one H200.", "HSE06 electron–phonon couplings with the band edges in our DFT code (143 atoms): 153 s on one H100.", "DD-r²SCAN in our DFT code: both charges' relaxations, the points of both curves, and the searches for lower electronic states (143 atoms): 307 s on one H100.", "DD-r²SCAN relaxation of the perfect supercell, and band edges in the primitive cell, in our DFT code (144 atoms): 26 s on one H200.", "HISS in our DFT code: both charges' relaxations, the points of both curves, and the searches for lower electronic states (143 atoms): 322 s on one H100.", "HISS relaxation of the perfect supercell, and band edges in the primitive cell, in our DFT code (144 atoms): 49 s on one H200.", "r²SCAN in our DFT code: both charges' relaxations, the points of both curves, and the searches for lower electronic states (143 atoms): 2,224 s on 32 vCPUs (AMD EPYC 9755).", "r²SCAN relaxation of the perfect supercell, and band edges in the primitive cell, in our DFT code (144 atoms): 21 s on 32 vCPUs (AMD EPYC)."]}